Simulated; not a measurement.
{"formula": "Na3YPa2Te6", "space_group": "C2/m", "property": "orbital make-up of the electronic states", "method": {"name": "r²SCAN+rVV10, with Löwdin's projections of the states", "program": "our DFT code", "known_error": "In our tests on 61 crystals, our DFT code and VASP agreed within 0.05 eV on a centre and 1 point on a share nine times in ten, but another choice of orbitals often changes a share by 10 to 60% of itself, and typically moves a centre by 0.1 eV, or by 0.3 for an early metal's d and 0.7 for a metal's p."}, "notes": ["Our DFT code projects the states on free atoms' orbitals, made orthogonal by Löwdin's method, and our own script averages over energy, so counts and shares are approximate.", "A shell's centre is the mean energy of the middle 80% of its filled states, over all its element's atoms, and its marks are the means around their 10% and 90% points. Its count includes its share of the bonds, so a formally empty shell has one too.", "Energies are from the Fermi level, and states are counted down to −12 eV, or −17 for Y 4d, Pa 6d, Te 5s and Te 5p. A shell may have gaps between its marks, so its centre is a mean and needn't be a level. Weight in a distant band can pull a mark far out, and the centre too.", "In reality the 5f states of Pa are much changed by spin–orbit coupling and by correlation, which are left out, so their figures are only a rough guide.", "Densities of states are of both spins, and are converged to about 5%, except beside narrow peaks and in dips. Those at the Fermi level are averaged over about 0.1 eV, so beside a steep edge they take in its tail.", "The rest of the states lies in shells that aren't named, such as most elements' outer s, or in no orbital, as between the atoms. Most metals' empty p shells aren't projected on, so their neighbours' counts and shares take in part of that weight.", "The d shells of Y and Pa are wide enough to take in part of the neighbours' states, so their weight in the filled states and at the Fermi level can be too high.", "These states are calculated without spin–orbit coupling, which would split Te 5p.", "The remaining notes are on the crystal's structure and ground state.", "Few compounds of Pa have been made, so a missing competing phase is likelier than usual.", "A partly filled 5f shell has several states in r²SCAN, and a calculation can end in one that is up to 0.1 eV per atom above the lowest, with another gap and another ranking of the magnetic orders. In our tests, r²SCAN's volumes for metals with moments on uranium, plutonium or americium ran from 6% too small to 15% too large.", "The ground state's moments on protactinium are the spins alone, without the orbital moments that spin–orbit coupling brings. The real moments on protactinium, and their order, may be quite different, and in many such metals they vanish.", "DFT can miss strong correlation in the 5f bands of protactinium, so the real states at the Fermi level may be quite different.", "r²SCAN+rVV10 can give a metal moments that are too large, or that the real one lacks, and can choose the wrong order."], "values": {"filled_shells": {"Y 4d": {"electrons_per_atom": 1.9, "centre_eV": null, "lower_mark_eV": null, "upper_mark_eV": -0.6}, "Pa 6d": {"electrons_per_atom": 2.6, "centre_eV": null, "lower_mark_eV": null, "upper_mark_eV": -0.6}, "Pa 5f": {"electrons_per_atom": 1.9, "centre_eV": -0.78, "lower_mark_eV": -3.1, "upper_mark_eV": -0.1}, "Te 5s": {"electrons_per_atom": 1.7, "centre_eV": -11.71, "lower_mark_eV": -12.1, "upper_mark_eV": -10.9}, "Te 5p": {"electrons_per_atom": 4.6, "centre_eV": -3.33, "lower_mark_eV": -4.6, "upper_mark_eV": -2.3}}, "states_at_the_fermi_level_per_eV_per_atom": 0.54, "mean_states_per_eV_per_atom_in_ranges_from_the_fermi_level": {"−1.5 to 0 eV": 0.22, "−0.3 to 0 eV": 0.71, "0 to 0.3 eV": 0.48, "0 to 1.5 eV": 1.24}, "shares_at_the_fermi_level_percent": {"Pa 5f": 67, "Y 4d": 14, "Pa 6d": 12, "Te 5p": 3, "the rest": 3}, "states_at_the_fermi_level_per_eV_per_atom_of_its_element": {"Y 4d": 0.95, "Pa 6d": 0.38, "Pa 5f": 2.19, "Te 5s": 0.003, "Te 5p": 0.037}}, "structure": {"cell": {"a": 7.552, "b": 13.076, "c": 8.004, "beta": 108.3}, "sites": [["Na", "2a", 0, 0, 0], ["Na", "4g", 0, 0.333, 0], ["Y", "2d", 0, 0.5, 0.5], ["Pa", "4h", 0, 0.1673, 0.5], ["Te", "4i", 0.2506, 0, 0.7411], ["Te", "8j", 0.2457, 0.3354, 0.7424]], "relaxed_in": "r²SCAN+rVV10", "starting_structure": "a calculated one from the Alexandria database"}, "ground_state": {"method": "r²SCAN+rVV10", "program": "our DFT code", "energy_above_hull_meV_per_atom": 31, "magnetic_order": "antiferromagnetic"}, "notes_on_the_results": {"notes": ["Part of Y 4d lies far down, among the s bands, which pull its lower mark down to −9.3 eV, and can pull its centre too, which comes out at −3.48 eV, so neither is given as a value.", "Part of Pa 6d lies far down, among the s bands, which pull its lower mark down to −10.6 eV, and can pull its centre too, which comes out at −3.93 eV, so neither is given as a value.", "Within 1.5 eV of the Fermi level the density of states, per eV and atom and averaged over about 0.1 eV, is highest (2.64) at +1.35 eV. Unaveraged, it is under 0.002, as in a gap or a very light band, from about −1.78 to −0.43 eV."]}, "run_times": {"this_property": ["Our DFT code, r²SCAN+rVV10 single point with density of states (24 atoms, 108 k-points, 500-point k-mesh for the density of states, spin-polarised): 6.0 min on 16 vCPUs (Intel Xeon)."]}}